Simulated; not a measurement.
{"formula": "Sr4P3", "space_group": "I-43d", "property": "plasma frequency and Fermi velocity", "method": {"name": "r²SCAN+rVV10", "program": "The DFT code and BoltzTraP2 26.3.1", "known_error": "In our tests on 28 metals, its plasma frequencies missed the measured ones by 13% in the median and were mostly too high, most of all in the magnets Fe and FeSn, at 1.7 and 2.6 times the measured."}, "notes": ["BoltzTraP2 interpolated the bands from 34 irreducible k-points. The sums over the Fermi surface are at 300 K, without spin–orbit coupling. The plasma frequency is Drude's, unscreened. All electrons are taken to have one mean free path λ, which isn't calculated. Correlations that make electrons heavier are left out."], "values": {"plasma_frequency_eV": 1.71, "rms_fermi_velocity_1e5_m_per_s": 1.77, "resistivity_times_mean_free_path_1e-16_ohm_m2": 33.6}, "structure": {"cell": {"a": 9.216}, "sites": [["Sr", "16c", 0.0696, 0.0696, 0.0696], ["P", "12a", 0.375, 0, 0.25]], "relaxed_in": "r²SCAN+rVV10", "starting_structure": "a calculated one from the Alexandria database"}, "ground_state": {"method": "r²SCAN+rVV10", "program": "dft", "energy_above_hull_meV_per_atom": 55, "magnetic_order": "none"}, "notes_on_the_results": {"notes": ["On their own k-mesh, these sums have 1.00 states per eV and atom at the Fermi level."]}, "run_times": {"this_property": ["r²SCAN+rVV10 single point with band energies (14 atoms, 5×5×5 k-mesh, bands at 16 k-points): 20 s on 4 vCPUs (AMD EPYC).", "r²SCAN+rVV10 single point with band energies, 2 runs (14 atoms, 5×5×5 k-mesh): 9 s (bands at 34 k-points) and 36 s (bands at 320 k-points) on 16 vCPUs (AMD EPYC).", "BoltzTraP2, band interpolation and Boltzmann transport, 2 runs (14 atoms): 3 s (7 bands, 16 irreducible k-points) and 3 s (8 bands, 34 irreducible k-points) on 4 vCPUs (AMD EPYC).", "Together these used 14 vCPU-minutes."]}}